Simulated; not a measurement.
{"formula": "Y2Ti4Zn3N3", "space_group": "C2/c", "property": "plasma frequency and Fermi velocity", "method": {"name": "r²SCAN", "program": "The DFT code and BoltzTraP2 26.3.1", "known_error": "In our tests on 28 metals, its plasma frequencies missed the measured ones by 13% in the median and were mostly too high, most of all in the magnets Fe and FeSn, at 1.7 and 2.6 times the measured."}, "notes": ["BoltzTraP2 interpolated the bands from 1214 irreducible k-points. The sums over the Fermi surface are at 300 K, without spin–orbit coupling. The plasma frequency is Drude's, unscreened. All electrons are taken to have one mean free path λ, which isn't calculated. Correlations that make electrons heavier are left out."], "values": {"plasma_frequency_eV": 2.4, "rms_fermi_velocity_1e5_m_per_s": 2.88, "resistivity_times_mean_free_path_1e-16_ohm_m2": 26.7, "lowest_plasma_frequency_eV": 1.47, "highest_plasma_frequency_eV": 2.78, "resistivity_times_mean_free_path_along_best_axis_1e-16_ohm_m2": 20.7, "resistivity_times_mean_free_path_along_worst_axis_1e-16_ohm_m2": 56.9}, "structure": {"cell": {"a": 9.354, "b": 5.415, "c": 13.98, "beta": 102.95}, "sites": [["Y", "8f", 0.0428, 0.0816, 0.8841], ["Ti", "8f", 0.1086, 0.4081, 0.0773], ["Ti", "8f", 0.2286, 0.4199, 0.4227], ["Zn", "4e", 0, 0.4263, 0.25], ["Zn", "8f", 0.2448, 0.1608, 0.2506], ["N", "4c", 0.25, 0.25, 0], ["N", "8f", 0.0863, 0.2588, 0.5001]], "relaxed_in": "r²SCAN", "starting_structure": "a calculated one from the Open Quantum Materials Database"}, "ground_state": {"method": "r²SCAN", "program": "dft", "energy_above_hull_meV_per_atom": 15, "magnetic_order": "none"}, "notes_on_the_results": {"notes": ["The plasma frequency is 2.78 eV at 5° from a, 2.71 along b and 1.47 at 5° from the normal to the ab plane, with a root mean square of 2.40. On their own k-mesh, these sums have 0.38 states per eV and atom at the Fermi level.", "The resistivity times λ is 20.7 × 10⁻¹⁶ Ω m² at 4° from a, 21.5 along b and 56.9 at 4° from the normal to the ab plane, with a harmonic mean of 26.7."]}, "run_times": {"this_property": ["r²SCAN single point with band energies, 7 runs (24 atoms, 144 k-points): from 22 s (bands at 70 k-points) to 2.0 min (bands at 1,214 k-points) on 16 vCPUs, summing to 9.1 min.", "BoltzTraP2, band interpolation and Boltzmann transport, 4 runs (24 atoms, 8 bands): from 3 s (70 irreducible k-points) to 8 s (1,214 irreducible k-points) on 4 vCPUs (AMD EPYC), summing to 18 s.", "Together these used 2.5 vCPU-hours."]}}